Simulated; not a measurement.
{"formula": "Rb6ReP4", "space_group": "P6_3mc", "property": "electric field gradients and quadrupole couplings", "method": {"name": "r²SCAN+rVV10", "program": "dft", "known_error": "In our tests on 74 crystals, none a known magnet or with a U, 83 quadrupole couplings lay typically 10% from the measured ones, but small ones can be far off, and in four salts with nearly degenerate d orbitals Fe's Mössbauer splittings were mostly 1.6 to 3 times too large."}, "notes": ["The gradients are for atoms at rest. Vzz is the tensor's principal value of largest size. A coupling is the size of eQVzz/h, for the isotope's tabulated quadrupole moment Q (Stone, IAEA, INDC(NDS)-0833, 2021). A site's number counts its element's sites in the structure's order. The gradients are calculated with harder PAW data than usual, which can change the gradients at elements other than Re by about a tenth.", "Spin–orbit coupling is left out, which can move the gradients at and beside Re. In our tests it moved some heavy elements' by next to nothing, and Bi's in Bi₂Se₃ by over half.", "The gradients are those of the magnetic state, whose order, uneven filling of the orbitals or slight distortion can give a site a gradient or an asymmetry that the structure's symmetry forbids. Where it makes a site's atoms differ, the largest is given. An NQR line leaves out the hyperfine field of that order, which would split it."], "caution": "The crystal's structure or ground state is in some doubt; see the notes after the results.", "structure": {"cell": {"a": 10.417, "c": 8.138}, "sites": [["Rb", "6c", 0.1414, 0.8586, 0], ["Rb", "6c", 0.4673, 0.5327, 0.312], ["Re", "2b", "1/3", "2/3", 0.7075], ["P", "2b", "1/3", "2/3", 0.9866], ["P", "6c", 0.2147, 0.7853, 0.6175]], "relaxed_in": "r²SCAN+rVV10", "starting_structure": "a calculated one from the Alexandria database"}, "values": {"sites": {"Rb1": {"Vzz_1e21_V_per_m2": 2.27, "asymmetry": 0.47, "isotope": "87Rb", "quadrupole_coupling_size_MHz": 7.34, "highest_NQR_line_MHz": 3.8}, "Rb2": {"Vzz_1e21_V_per_m2": -6.77, "asymmetry": 0.1, "isotope": "87Rb", "quadrupole_coupling_size_MHz": 21.8, "highest_NQR_line_MHz": 10.9}, "Re": {"Vzz_1e21_V_per_m2": -1.54, "asymmetry": 0.0, "Vzz_axis": "along c (towards a neighbouring P)", "isotope": "187Re", "quadrupole_coupling_size_MHz": 72.4, "highest_NQR_line_MHz": 21.7}, "P1": {"Vzz_1e21_V_per_m2": -1.47, "asymmetry": 0.0}, "P2": {"Vzz_1e21_V_per_m2": -1.15, "asymmetry": 0.57}}}, "ground_state": {"method": "r²SCAN+rVV10", "program": "dft", "energy_above_hull_meV_per_atom": 0, "magnetic_order": "ferromagnetic", "kind_of_order_is_decided_in_this_method": false}, "notes_on_the_results": {"notes": ["By Löwdin's projections, Re's d orbitals hold 5.83 electrons, and dxy + dx²−y² − (dxz + dyz)/2 − dz² is −0.03, with z along the axis of Vzz. These counts move charge from anions to cations, so they compare only between sites with like neighbours, and to about 0.03 electron. A positive imbalance makes Vzz more positive, but uneven p orbitals, which aren't counted, often outweigh it.", "At Rb1, Rb2, P1 and P2, a coarser mesh of k-points may change the gradient by up to a quarter, or by 0.04 × 10²¹ V/m² where it is small.", "The remaining notes are on the crystal's structure and ground state.", "The magnetic order is undecided, since a rougher run with opposed spins, which are slight within the atomic spheres, ended near or below parallel spins and wasn't followed up. DFT often gives a metal weak moments that the real one lacks, so this one's may not be real.", "The ground state's Fermi level lies about 0.6 eV above a gap of about 0.5 eV, with 2 electrons between them for every 22 atoms."]}, "run_times": {"this_property": ["r²SCAN+rVV10 single point with electric field gradients, 2 runs (22 atoms, spin-polarised, 800 eV cutoff): 7.1 min (150 k-points) and 8.5 min (288 k-points) on 16 vCPUs.", "r²SCAN+rVV10 single point (22 atoms, 150 k-points, spin-polarised): 4.0 min on 16 vCPUs (Intel Xeon).", "Together these used 5.2 vCPU-hours."]}}